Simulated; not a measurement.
{"formula": "LiMnSnS4", "space_group": "Imma", "property": "orbital make-up of the electronic states", "method": {"name": "r²SCAN, with Löwdin's projections of the states", "program": "our DFT code", "known_error": "In our tests on 61 crystals, our DFT code and VASP agreed within 0.05 eV on a centre and 1 point on a share nine times in ten, but another choice of orbitals often changes a share by 10 to 60% of itself, and typically moves a centre by 0.1 eV, or by 0.3 for an early metal's d and 0.7 for a metal's p."}, "notes": ["Our DFT code projects the states on free atoms' orbitals, made orthogonal by Löwdin's method, and our own script averages over energy, so counts and shares are approximate.", "A shell's centre is the mean energy of the middle 80% of its filled states, over all its element's atoms, and its marks are the means around their 10% and 90% points. Its count includes its share of the bonds, so a formally empty shell has one too.", "Energies are from the valence-band top, and states are counted down to −12 eV, or −17 for Sn 5s, Sn 5p and S 3p. A shell may have gaps between its marks, so its centre is a mean and needn't be a level. Weight in a distant band can pull a mark far out, and the centre too.", "The shares of the highest filled and the lowest empty state are means over any states that are degenerate with them. Those within 0.3 eV can differ, since a flatter band nearby can outweigh that state.", "The rest of the states lies in shells that aren't named, such as most elements' outer s, or in no orbital, as between the atoms. Most metals' empty p shells aren't projected on, so their neighbours' counts and shares take in part of that weight.", "These states are calculated without spin–orbit coupling, which would split Sn 5p.", "The remaining notes are on the crystal's structure and ground state.", "r²SCAN can choose the wrong magnetic order, or give one to a crystal that really has none."], "caution": "The crystal's structure or ground state is in some doubt; see the notes after the results.", "structure": {"cell": {"a": 7.074, "b": 7.334, "c": 10.892}, "sites": [["Li", "4e", 0, 0.25, 0.6418], ["Mn", "4c", 0.25, 0.25, 0.25], ["Sn", "4a", 0, 0, 0], ["S", "8h", 0, 0.0303, 0.2391], ["S", "8i", 0.2529, 0.25, 0.4954]], "relaxed_in": "r²SCAN", "starting_structure": "a calculated one from the Alexandria database"}, "values": {"filled_shells": {"Mn 3d": {"electrons_per_atom": 5.2, "centre_eV": -3.31, "lower_mark_eV": -4.7, "upper_mark_eV": -1.5}, "Sn 5s": {"electrons_per_atom": 1.2, "centre_eV": -8.42, "lower_mark_eV": -14.1, "upper_mark_eV": -6.0}, "Sn 5p": {"electrons_per_atom": 2.0, "centre_eV": null, "lower_mark_eV": null, "upper_mark_eV": -2.6}, "S 3p": {"electrons_per_atom": 4.8, "centre_eV": -2.86, "lower_mark_eV": -5.3, "upper_mark_eV": -1.1}}, "shares_within_0.3_eV_of_the_valence_band_top_percent": {"S 3p": 66, "Mn 3d": 30, "Sn 5p": 1, "the rest": 4}, "shares_within_0.3_eV_of_the_conduction_band_bottom_percent": {"S 3p": 59, "Mn 3d": 34, "Sn 5s": 1, "the rest": 6}, "shares_of_the_highest_filled_state_percent": {"S 3p": 71, "Mn 3d": 25, "the rest": 4}, "shares_of_the_lowest_empty_state_percent": {"S 3p": 54, "Mn 3d": 36, "Sn 5p": 1, "the rest": 9}}, "ground_state": {"method": "r²SCAN", "program": "our DFT code", "energy_above_hull_meV_per_atom": 4, "magnetic_order": "antiferromagnetic"}, "notes_on_the_results": {"notes": ["Part of Sn 5p lies far down, among the s bands, which pull its lower mark down to −13.2 eV, and can pull its centre too, which comes out at −6.60 eV, so neither is given as a value.", "The remaining notes are on the crystal's structure and ground state.", "Calculated moments can open a gap as narrow as this crystal's in one that is really a metal, as r²SCAN's do in TaSe₂, though a real gap may also be wider."]}, "run_times": {"this_property": ["Our DFT code, r²SCAN single point with density of states (14 atoms, 6×6×6 k-mesh, 10×10×10 k-mesh for the density of states, spin-polarised): 1.7 min on 16 vCPUs (Intel Xeon)."]}}